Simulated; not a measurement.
{"formula": "C14H28N2O6", "space_group": "P-1", "property": "Bader charges", "method": {"name": "r²SCAN+rVV10, with Bader's analysis of the density", "program": "our DFT code", "known_error": "In our tests on over 100 crystals, our DFT code's and VASP's mean charges of an element differed by 0.01 e in the median, and by about 0.3 e at most, in perchlorates, where our DFT code's match a calculation with all the electrons."}, "notes": ["Sites are numbered by element in the order of the structure's list, and are given only where an element's atoms differ by 0.05 e or more.", "A Bader charge is not an oxidation state: in a salt it's usually smaller, and in an alloy it also counts how the atoms share the space.", "Our own script averages the atoms' charges, and gives any maximum of the density on a bond between two like atoms of a non-metal or metalloid to those atoms.", "The remaining notes are on the crystal's structure and ground state.", "In a crystal of molecules, the gap in r²SCAN+rVV10 was typically 35 to 45% narrower than by G₀W₀ in our tests."], "structure": {"cell": {"a": 5.74, "b": 7.407, "c": 9.586, "alpha": 79.56, "beta": 77.72, "gamma": 81.35}, "sites": [["C", "2i", 0.0134, 0.2623, 0.428], ["C", "2i", 0.0942, 0.0554, 0.4497], ["C", "2i", 0.2013, 0.3763, 0.3298], ["C", "2i", 0.2036, 0.1718, 1.0054], ["C", "2i", 0.2782, 0.0797, 0.777], ["C", "2i", 0.3373, 0.3389, 0.9463], ["C", "2i", 0.4172, 0.2425, 0.7093], ["H", "2i", 0.0253, 0.6875, 0.4674], ["H", "2i", 0.0105, 0.2072, 1.0051], ["H", "2i", 0.0885, 0.1177, 0.7678], ["H", "2i", 0.1351, 0.0081, 0.3444], ["H", "2i", 0.1545, 0.7094, 0.6127], ["H", "2i", 0.1441, 0.4411, 0.7786], ["H", "2i", 0.2289, 0.1205, 0.1158], ["H", "2i", 0.2628, 0.0284, 0.4899], ["H", "2i", 0.2602, 0.4529, 1.006], ["H", "2i", 0.352, 0.9601, 0.7231], ["H", "2i", 0.4007, 0.2876, 0.5964], ["H", "2i", 0.3932, 0.7914, 0.2849], ["H", "2i", 0.4271, 0.5103, 0.7468], ["H", "2i", 0.4734, 0.6955, 0.047], ["O", "2i", 0.133, 0.5194, 0.2476], ["O", "2i", 0.2952, 0.0246, 0.9248], ["O", "2i", 0.4182, 0.3244, 0.3382], ["N", "2i", 0.3239, 0.3982, 0.7915]], "relaxed_in": "r²SCAN+rVV10", "starting_structure": "a measured one from the Crystallography Open Database"}, "values": {"mean_charges_e": {"C": 0.47, "H": 0.11, "O": -1.23, "N": -1.17}, "charges_of_unlike_sites_e": {"C1": -0.02, "C2": 0.04, "C3": 1.7, "C4": 0.51, "C5": 0.5, "C6": 0.28, "C7": 0.28, "H1": 0.04, "H2": 0.04, "H3": 0.02, "H4": -0.02, "H5": 0.03, "H6": 0.52, "H7": 0.04, "H8": 0.01, "H9": 0.07, "H10": 0.08, "H11": 0.09, "H12": 0.05, "H13": 0.53, "H14": 0.07, "O1": -1.29, "O2": -1.11, "O3": -1.28}, "mean_basin_volumes_Å3": {"C": 7.5, "H": 5.7, "O": 16.1, "N": 10.8}}, "ground_state": {"method": "r²SCAN+rVV10", "program": "our DFT code", "energy_above_hull_meV_per_atom": 130, "magnetic_order": "none"}, "run_times": {"this_property": ["Our DFT code, r²SCAN+rVV10 single point with Bader charges (50 atoms, 105 k-points): 24 s on 16 vCPUs (AMD EPYC)."]}}